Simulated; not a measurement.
{"formula": "Pt3Ag3Au", "space_group": "P6_3/m", "property": "optical response and colour of a metal", "method": {"name": "r²SCAN", "program": "dft", "known_error": "In our tests on 21 metals, its reflectance near 633 nm missed the measured one by 4 percentage points in the median, but by 19 to 28 in copper, TiN and AuAl₂, and in an earlier test by 38 in VN."}, "notes": ["The spectrum is that of independent particles, without local fields or spin–orbit coupling. The free electrons' damping isn't calculated, but taken as 0.1 eV. The transitions between bands are smeared by 0.1 eV, and their lifetimes, which would smooth peaks and dips, are left out.", "A reflectance is a flat surface's at normal incidence, and the colour is that of its mirror reflection in daylight. They and ε are means over polarisations. The film is free-standing and has that mean ε, and the sunlight is AM1.5G. The sphere is far smaller than the wavelength, and a value for a range is a mean over photon energy.", "r²SCAN puts the filled d bands of Ag too high, so any transitions from them begin too low, in a true metal by some tenths of an eV.", "The lowest plasmon is taken as the first energy at which ε₁ rises through zero with an ε₂ under 2, or under 5 if that zero is sharp. The strongest peak of energy loss can lie far higher. Over 8 eV ε₁ often grazes zero, so the plasmon can be many eV wide, and another zero could have counted. Its energy hasn't been tested against measurement."], "values": {"unscreened_plasma_energy_of_free_electrons_eV": 4.34, "least_unscreened_plasma_energy_over_polarisations_eV": 3.99, "polarisation_of_plasmon_and_onset": "along c", "lowest_plasmon_eV": 23.56, "interband_onset_eV": null, "reflectance_percent": {"450 nm": 56, "550 nm": 62, "633 nm": 66, "650 nm": 67}, "permittivity_at_633_nm": {"ε1": -11, "ε2": 18}, "interband_ε2": {"0.5 eV": 97, "0.75 eV": 68, "1 eV": 48, "1.25 eV": 37, "1.5 eV": 27, "2 eV": 17, "3 eV": 11, "5 eV": 5.0}, "plasmonic_quality_−ε1/ε2_at_633_nm": 0.6, "colour_CIELAB": {"L*": 83, "a*": 1, "b*": 6, "C*": 6}, "sunlight_absorbed_by_an_opaque_piece_percent": 32, "daylight_through_a_10_nm_film_percent": 26, "width_of_hyperbolic_range_eV": 0.0, "absorption_of_a_small_sphere_in_water_um2_per_um3": {"400 to 700 nm": 18, "700 to 1350 nm": 3.9}, "mean_interband_ε2_from_800_to_2500_nm": 52}, "structure": {"cell": {"a": 7.532, "c": 4.657}, "sites": [["Pt", "6h", 0.0461, 0.2309, 0.25], ["Ag", "6h", 0.4726, 0.3791, 0.25], ["Au", "2c", "1/3", "2/3", 0.25]], "relaxed_in": "r²SCAN", "starting_structure": "a calculated one from the Alexandria database"}, "ground_state": {"method": "r²SCAN", "program": "dft", "energy_above_hull_meV_per_atom": 68, "magnetic_order": "none"}, "notes_on_the_results": {"notes": ["The free electrons' plasma energy is 4.34 eV (4.0 across c and 5.0 along c). The plasmon is given for light polarised along c, where the crystal conducts best. That polarisation's ε₁ first rises through zero at 6.54 eV, but with an ε₂ of 3.5 that is too damped to count as a plasmon. With such a loss a zero counts only if its width is under a fifth of its energy, and this one's width is 6.21 eV. The lowest zero that is sharp, or has little loss, is the plasmon at 23.56 eV.", "For light polarised along c, the ε₂ of the transitions between bands is already over 1 at 0.3 eV, the lowest energy that is looked at, so no onset is given. A clear window, in which it stays under 1 just above the plasmon, is looked for only where the plasmon lies under 5 eV.", "The absorption of a small sphere of it in water has no strong, clear peak between 0.5 and 5 eV, but rises to 94 μm² per μm³ by 5 eV. The sphere's plasmon needs ε₁ near −3.5 and a small ε₂.", "From 6.63 eV to 6.94 eV, ε₁ is negative for one polarisation and positive for another, and that is the widest of several such stretches. But to count as hyperbolic it has to be larger in size than ε₂ in both, and no such range is 0.05 eV wide. Within that stretch it comes nearest at 6.76 eV, where ε is 0.34 + 3.5i across c and −0.14 + 3.5i along c."]}, "run_times": {"this_property": ["r²SCAN single point with independent-particle optics (14 atoms, 360 k-points, 231 bands, k·p interpolation between the k-points): 6.2 min on 4 vCPUs (Intel Xeon)."]}}